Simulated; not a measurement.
{"formula": "LuZn2", "space_group": "Imma", "property": "surface energy and work function", "of": {"face": "(1 0 1)", "terminations": ["Lu, with Lu at 0.20 Å beneath it as cut", "2 Zn, with 2 Zn at 1.25 Å beneath it as cut"]}, "method": {"name": "r²SCAN on a slab", "program": "dft", "known_error": "In our r²SCAN tests, work functions were 0.2 eV too low on average and up to 0.7 (37 faces of 16 crystals), and five elements' mean surface energies within 21% of measurement; compounds' are untested."}, "notes": ["The surface stress is rough: in our test on one face of a metal, it went from 0.8 to 1.9 N/m with the mesh and the thickness.", "The cut breaks 40.7 Lu–Zn (2.98 to 3.12 Å) and 6.8 Zn–Zn (2.51 Å) bonds per nm², for the two new faces together.", "The slab's two sides differ, so its energy and stress are their means, and any pair of numbers is in the order of the terminations.", "The slab is bare and stoichiometric. A learned potential (PET-OMat) chose its cut and starting positions, from which r²SCAN relaxed it, with its middle held. A reconstruction may have been missed, and no other thickness was tried."], "values": {"mean_surface_energy_J_per_m2": 1.6, "work_function_eV": [3.05, 3.73], "mean_tensile_surface_stress_averaged_over_directions_N_per_m": 0.2, "outer_atoms_move_out_from_slab_middle_A": [{"Lu": -0.2}, {"Zn": -0.19}]}, "structure": {"cell": {"a": 4.355, "b": 6.825, "c": 7.47}, "sites": [["Lu", "4e", 0, 0.25, 0.027], ["Zn", "8h", 0, 0.0391, 0.6659]], "relaxed_in": "r²SCAN", "starting_structure": "a calculated one from the Materials Project", "slab": {"atoms": 24, "thickness_A": 15.0, "surface_cell": {"a": 5.51, "b": 5.51, "gamma": 103.4}}}, "ground_state": {"method": "r²SCAN", "program": "dft", "energy_above_hull_meV_per_atom": 0, "magnetic_order": "none"}, "notes_on_the_results": {"notes": ["Another cut of this face gives 1.62 J/m²."]}, "run_times": {"this_property": ["The learned potential PET-OMat, first guess at the structure, which DFT may not use (6 atoms): 10 s on 4 vCPUs (AMD EPYC).", "The learned potential PET-OMat, screening and relaxations of candidate slabs, 3 runs (at most 112 atoms): from 50 s (1 face) to 2.2 min (12 faces) on 16 vCPUs, summing to 4.1 min.", "r²SCAN relaxation in a fixed cell, 4 runs (cell with vacuum, 4 steps): from 22 s (18 atoms, 81 k-points) to 57 s (24 atoms, 49 k-points) on 16 vCPUs (AMD EPYC), summing to 2.2 min.", "r²SCAN single point, 7 runs: from 11 s (6 atoms, 13×13×13 k-mesh) to 54 s (24 atoms, 100 k-points, cell with vacuum) on 16 vCPUs (AMD EPYC), summing to 3.4 min.", "Together these used 2.6 vCPU-hours.", "These runs were for 4 cuts of its faces together."]}}